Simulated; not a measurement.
{"material": "amorphous Zr₀.₉Si₀.₁O₂ on GaP", "family": "amorphous insulators on silicon, germanium and other cubic channels", "design": {"channel": "GaP", "host": "Zr", "guest": "Si", "share": 0.1, "nitrogen": 0}, "what": "band alignment of amorphous Zr₀.₉Si₀.₁O₂ and GaP(001), as the mean of 10 stacks", "method": "A stack is periodic, with two abrupt interfaces on GaP(001), and has no native oxide, interlayer, hydrogen or fixed charge. Both of the channel's faces end in Ga. The insulator has just enough extra anions to take the electrons of the faces' cut bonds. The insulator was melted and quenched between the faces by the learned potential PET-MAD, with every mass set to 25 u, under restraints that keep the channel whole, its back bonds free of anions, the anions apart and the film unpolarised. Then r²SCAN relaxed it for up to about eight steps at one k-point, with the channel's inner planes held, and lined up the two sides by the potentials at their atoms. The insulator's edges are medians over 6 cells of the glass alone, which PET-MAD quenched and r²SCAN relaxed. They are from PBE0 with 1/ε∞ of exact exchange, in one snapshot of PET-MAD's zero-point and 300 K vibrations. The channel's edges are HSE06's at r²SCAN's lattice, with the valence edge raised as spin–orbit coupling raises r²SCAN's. The code is our DFT code, but for the channel's lattice and spin–orbit shift and the glass's ε∞, which are VASP's. The optical permittivity is from r²SCAN in VASP.", "check_against_measurements": {"summary": "This method failed its check, against internal photoemission from one group on 12 channels and photoemission from seven groups on silicon. Between channels, a change in the insulator's conduction edge over the channel's valence edge was 0.68 eV off (root mean square), where 0.5 was allowed and predicting no change gives 0.70. A change of insulator was 0.69 eV off for electrons, against 0.64, and 0.87 for holes, against 0.92. Without silica, both were about twice as far off as predicting no change. Against internal photoemission, the conduction edges of insulators other than silica lay 0.5 eV too low on silicon, on average, and 0.5 eV too high on germanium. Barriers for holes were 0.7 eV too high on average, and Al₂O₃'s and HfO₂'s on silicon 0.9 to 2.3 eV too high. Nine of the alloy channels weren't compared, SiGe among them. The channel's gap, which the barrier for electrons subtracts, is unchecked, as are the density, the permittivity and the bonds.", "properties": {}}, "caveats": ["The potential feels no long-range field, and it sets where the ions near the interface end up, and so the interface's dipole. Melting eight pairs again in r²SCAN moved their mean barriers by up to 0.7 eV, and the standard errors leave that out.", "A stack has a gap if r²SCAN gives it over 0.3 eV at its one k-point. The others are averaged in, and the mean is unsound if they are the majority.", "By our own rule, a cell is partly crystallised if its cations' strongest Bragg peak is over half a perfect crystal's. Glassy ones have 0.15 to 0.4 of it, and some lie between.", "The hybrid's gaps of these glasses can miss those of real films by about 2 eV either way. Silica's is 9.9 eV against a measured 8.9 (Afanas'ev and Stesmans, 2000)."], "percent_of_stacks_with_a_gap": 100.0, "channel_gap_ev": 2.237, "values": {"electron_barrier_ev": 1.093, "hole_barrier_ev": 2.37, "insulator_gap_ev": 5.699, "density_g_cm3": 4.915, "optical_permittivity": 4.237}, "standard_errors_of_sampling": {"electron_barrier_ev": 0.058, "hole_barrier_ev": 0.064, "insulator_gap_ev": 0.062, "density_g_cm3": 0.052, "optical_permittivity": 0.05}, "standard_deviation_between_stacks_ev": 0.105, "with_the_glass_edges_from": {"r2scan": {"electron_barrier_ev": 0.658, "hole_barrier_ev": 1.418}, "hse06": {"electron_barrier_ev": 1.027, "hole_barrier_ev": 2.136}, "dielectric_dependent_pbe0_at_rest": {"electron_barrier_ev": 1.351, "hole_barrier_ev": 2.461}}, "partly_crystallised_but_counted_with_the_rest": {"stacks": "0 of 10", "cells_of_the_glass": "0 of 6"}, "definitions": "The barrier for holes is the channel's valence edge less the insulator's, and that for electrons is the insulator's conduction edge less the channel's. By our own rule, the glass's valence edge passes over one filled level for every 20 anions, which in oxides usually puts it 0.2 to 0.7 eV under the highest, and with nitrogen can put it further. Its conduction edge passes over up to as many empty levels that are spread over fewer than ten atoms.", "run_times": ["r²SCAN and HSE06 on the channel's crystal in our DFT code (8 atoms): 15 s on 16 vCPUs (AMD EPYC).", "melt, quench and vibrations of the glass with PET-MAD, 6 runs (99 atoms): 1,009 to 1,249 s each on 4 vCPUs (Intel Xeon).", "r²SCAN relaxation of the glass in our DFT code, 6 runs (99 atoms): 98 to 351 s each on 16 vCPUs (AMD EPYC, Intel Xeon).", "levels of the glass in our DFT code, once with HSE06 and twice with dielectric-dependent PBE0, 6 runs (99 atoms): 183 to 368 s each on 16 vCPUs (AMD EPYC).", "melt and quench of the insulator on the channel with PET-MAD, 10 runs (217 atoms): 1,034 to 1,223 s each on 16 vCPUs (AMD EPYC, Intel Xeon).", "r²SCAN relaxation of the stack in our DFT code, 10 runs (217 atoms): 123 to 203 s each on 16 vCPUs (AMD EPYC)."]}